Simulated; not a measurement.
{"formula": "ZrTi2V", "space_group": "P4/mmm", "property": "magnetic moments under pressure", "method": {"name": "r²SCAN, from cells of slightly less and more volume with the shape and atoms relaxed, at 0 K", "program": "dft", "known_error": "In our tests of r²SCAN on three strongly magnetic metals, the net moment's fall with pressure was within 12% of the measured one in two of them, but three times too small in YFe₂, and in 29 crystals whose d ln m/d ln V was 1 or more, another meta-GGA found no magnetic order in half, and typically differed by a factor of two in the rest."}, "notes": ["The remaining notes are on the crystal's structure and ground state.", "A non-collinear magnetic order, of which none was calculated, may be lower.", "r²SCAN can give a metal moments that are too large, or that the real one lacks, and can choose the wrong order."], "structure": {"cell": {"a": 3.185, "c": 7.193}, "sites": [["Zr", "1a", 0, 0, 0], ["Ti", "2h", 0.5, 0.5, 0.2798], ["V", "1b", 0, 0, 0.5]], "relaxed_in": "r²SCAN", "starting_structure": "a calculated one from the Alexandria database"}, "values": {"log_moment_slope_with_log_volume": 1.09, "hydrostatic_bulk_modulus_GPa": 107}, "ground_state": {"method": "r²SCAN", "program": "dft", "energy_above_hull_meV_per_atom": 32, "magnetic_order": "antiferromagnetic"}, "notes_on_the_results": {"notes": ["With 2% less and more volume (steps of 0.02 in ln V), and the shape and atoms relaxed, in the same magnetic order, the pressure changes by +2.20 and −2.06 GPa, which is a bulk modulus of 107 GPa. Each 1% of volume changes a by 0.30% and c by 0.39%.", "The integral of the spin density's size, which is 0.88 μB per atom, changes by −2.20% when squeezed and by +2.18% when stretched, so d ln m/d ln V is 1.09."]}, "run_times": {"this_property": ["r²SCAN relaxation in a fixed cell, 5 runs (8 atoms, 640 k-points, spin-polarised): from 14 s to 26 s (both of those: 1 step) on 16 vCPUs, summing to 1.8 min."]}}